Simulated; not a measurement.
{"step": "CH3CH(CH2)CH3* → CH3CH(CH2)CH2* + H*", "abbreviations": {"CH3CH(CH2)CH3": "isobutyl, C4H9"}, "face": "IrAl(110)", "about": "Part of a network of reactions for the thermal atomic layer deposition of IrAl on itself. The slab was cut from the crystal at rev-vdW-DF2's lattice (a = 3.006 Å), and is 6.5 Å thick, with its lowest 50% of atoms held and Al and Ir outermost. In rev-vdW-DF2 it had the lowest surface energy, by only 1 to 3%, of 8 endings of 5 low-index faces that aren't polar, each in its smallest cell, at chemical potentials midway between those of the film's equilibria with its two neighbouring solids. In rev-vdW-DF2's tests of this slab with Cl, CO and an adatom, a finer k-mesh than the energies' moved an energy of adsorption by up to 0.04 eV (2.2%), a wider cell (where the site was the same) by 0.02 eV (1.0%), and more held layers by 0.08 eV (4.1%), where the percentages are of those energies' mean size.", "method": "Plane-wave PAW DFT in our DFT code. rev-vdW-DF2 made the structures and vibrations, from starts that learned potentials proposed, and r²SCAN+rVV10, optB88-vdW and RPBE are single points on those structures. optB88-vdW is close kin to rev-vdW-DF2, so their agreement shows little, and RPBE has no dispersion, so it binds large fragments too weakly. A star marks what is adsorbed. Each fragment is alone in its cell on a clean face, where a film that grows is crowded and rough. Energies are electronic, with no zero-point energy unless they say so. The slab is Al32Ir32, with its lowest 32 atoms held, in a cell of 1.02 nm² by 25 Å, with a dipole correction. Its k-mesh is 2×2 shifted for structures and 3×3 for energies, which are extrapolated from a Gaussian smearing of 0.2 eV. Each energy had a search for lower electronic states. rev-vdW-DF2's also tested for a magnet, and the other methods have spin only where it found one. Wavenumbers are with the slab held still, so by the reduced mass the stretch of a bond to one of its atoms is too low, by up to about half where that atom is much the lighter. Reactants and products are each at their lowest found, and apart, from runs that aren't among those timed here. Atoms count as bonded within 1.22 times the sum of their covalent radii plus 0.1 Å, and hollows of different stacking aren't told apart.", "search": "The learned potential PET-MAD began 18 scans and 40 guesses with the bonds half made, and refined the lowest, which it also tried at 24 other places. Another learned potential climbed from 32 copies of the lowest tops. DFT tried 3 of the lowest paths, and a lower one may exist. Moves between sites and conformers are taken to be faster than the step. One calculator jumped between all these structures, which is the likely cause of any warning on its trajectory's energy.", "known_errors": ["Against 15 barriers of small molecules on Ru, Rh, Ir and NiAl, derived from measurements (three are those of functionals that match molecular beams, one of them RPBE), the mean absolute error was 0.41 eV (46% of the mean size) in rev-vdW-DF2, 0.50 (55%) in r²SCAN+rVV10, 0.35 (39%) in optB88-vdW and 0.16 (18%) in RPBE. On average rev-vdW-DF2 put the 7 from the gas 0.56 eV (77%) too low, the 5 splittings on the surface 0.29 eV (31%) too low and the 3 recombinations 0.28 eV (22%) too high. In rev-vdW-DF2, 29 differences between them of over 0.2 eV (0.87 on average) were 58% off, and 86% had the right sign. So rev-vdW-DF2 missed our pass mark (0.2 eV and 25%, with differences under 50% off and 85% right in sign). RPBE met it. Trends between faces are barely tested. No measured case had a halogen, a precursor or a large ligand, or was on Mo or a silicide.", "A random 162 steps were searched again on PET-MAD alone, about three times as hard and from another seed. In rev-vdW-DF2 its top was over 0.1 eV lower (about 14% of a typical barrier) in 24, and that much higher in 11. Only 10 of the lower ones were converged saddles that lead to the products, and those were at most 0.5 eV lower.", "As a test of the program alone, VASP made r²SCAN+rVV10 single points on the same structures for 1099 steps of smaller fragments without spin. Its barriers differed from our DFT code's by a mean 0.004 eV (0.6% of their mean size), and by at most 0.03."], "outcome": "The top is a saddle that was converged on DFT's forces, with a negative curvature along its mode. DFT relaxations from its two sides gave the structures before and after it. Those could stop at 0.05 eV/Å, so either may be a shelf and no true minimum.", "top_above_the_reactants_eV": {"rev-vdW-DF2": 0.47, "r²SCAN+rVV10": 0.39, "optB88-vdW": 0.59, "RPBE": 0.61, "range": "0.22 eV, 43% of their mean size (0.20 eV without RPBE)"}, "reaction_energy_eV": {"rev-vdW-DF2": -0.27, "r²SCAN+rVV10": -0.33, "optB88-vdW": -0.18, "RPBE": -0.1, "range": "0.23 eV, 105% of their mean size (0.15 eV without RPBE)", "signs": "agree"}, "rates": {"about": "By transition-state theory, at kT/h over the highest in free energy of the top and the two sides, with no tunnelling, diffusion or count of equivalent paths. Where two fragments meet, a constant is per site, and is to be multiplied by both coverages. The adsorbate's atoms vibrate harmonically on a rigid slab, with imaginary modes and those under 50 cm⁻¹ raised to that, which understates the entropy of what is loosely bound.", "°C": [200, 300, 400], "forward": {"rev-vdW-DF2_zero_point_change_to_the_top_eV": -0.09, "rev-vdW-DF2_prefactor_over_the_top_at_300_°C_per_s": "1.5e+12", "log10_rate_constant_per_s": {"rev-vdW-DF2": [8.1, 8.8, 9.4], "r²SCAN+rVV10": [9.0, 9.5, 10.0], "optB88-vdW": [6.9, 7.8, 8.5], "RPBE": [6.7, 7.6, 8.3], "range": [2.3, 1.9, 1.7], "range_without_RPBE": [2.1, 1.7, 1.5]}}, "backward": {"rev-vdW-DF2_zero_point_change_to_the_top_eV": 0.02, "rev-vdW-DF2_prefactor_over_the_top_at_300_°C_per_s": "2.8e+12", "log10_rate_constant_per_s": {"rev-vdW-DF2": [4.3, 5.8, 6.8], "r²SCAN+rVV10": [4.6, 6.0, 6.9], "optB88-vdW": [4.1, 5.5, 6.6], "RPBE": [4.8, 6.1, 7.1], "range": [0.7, 0.6, 0.5], "range_without_RPBE": [0.5, 0.5, 0.3]}}}, "in_rev-vdW-DF2": {"apart": {"CH3CH(CH2)CH3*": "C to 1 Ir", "CH3CH(CH2)CH2*": "C to 1 Ir (×2)", "H*": "H to 1 Ir"}, "along_the_path": {"before": {"eV_against_the_top_on_the_structures_mesh": -0.51, "parting_C10–H11_Å": 1.13, "bonded": "C to 1 Ir"}, "top": {"eV_against_the_top_on_the_structures_mesh": 0.0, "parting_C10–H11_Å": 1.51, "bonded": "C to 1 Ir (×2); H to 1 Ir"}, "after": {"eV_against_the_top_on_the_structures_mesh": -0.41, "parting_C10–H11_Å": 2.31, "bonded": "C to 1 Ir (×2); H to 1 Ir"}}, "at_the_top": {"bonds_to_the_slab_Å": {"C1–Ir(s)": [2.18], "C10–Ir(s)": [2.35], "H11–Ir(s)": [1.63]}, "own_bonds_Å": {"C1–C4": 1.53, "C4–C6": 1.54, "C4–C10": 1.53}, "bader_charge_e": -0.23, "bader_charges_e": {"C1": -0.14, "C4": 0.09, "C6": 0.02, "C10": -0.12}, "work_function_eV": {"clean": 5.22, "with_it": 4.61}, "d_band_centre_of_the_bonded_atoms_when_clean_eV": -1.69, "largest_move_of_a_slab_atom_Å": 0.17, "wavenumbers_cm-1": "757i 31 113 124 172 222 266 273 375 453 525 588 703 797 834 927 971 1009 1025 1090 1146 1167 1204 1274 1307 1352 1404 1428 1440 1442 2053 2845 2893 2932 2944 2976 2979 2999 3009", "structure_Å": "C1 0.00 0.00 2.06; H2 0.92 -0.55 2.35; H3 0.12 1.01 2.48; C4 -1.18 -0.69 2.75; H5 -2.10 -0.08 2.58; C6 -0.95 -0.75 4.27; H7 -0.78 0.26 4.67; H8 -1.81 -1.19 4.79; H9 -0.06 -1.36 4.50; C10 -1.44 -2.11 2.24; H11 -2.62 -1.89 1.32; H12 -0.52 -2.72 2.28; H13 -2.18 -2.64 2.86; Ir(s) -0.13 0.24 -0.10; Ir(s) -1.84 -2.22 -0.08"}}, "run_times": ["a search for a fragment's poses with the learned potential PET-MAD (77 atoms): 301 s on 16 vCPUs (AMD EPYC).", "a search for a step's saddles with the learned potential PET-MAD (77 atoms): 406 s on 16 vCPUs (Intel Xeon).", "rev-vdW-DF2 search for a saddle and its ends in our DFT code, with the learned potential PET-MAD choosing the steps (77 atoms): 1,177 s on 16 vCPUs (Intel Xeon).", "rev-vdW-DF2 relaxation of a slab in our DFT code (64 atoms): 18 s on 16 vCPUs (AMD EPYC).", "rev-vdW-DF2 single point on a slab in our DFT code, with a search for lower electronic states, 3 runs (64 to 77 atoms): 13 to 189 s each on 16 vCPUs (AMD EPYC).", "r²SCAN+rVV10 single point on a slab in our DFT code, with a search for lower electronic states, 2 runs (64 to 77 atoms): 79 to 312 s each on 16 vCPUs (AMD EPYC, Intel Xeon).", "optB88-vdW single point on a slab in our DFT code, with a search for lower electronic states, 2 runs (64 to 77 atoms): 30 to 37 s each on 16 vCPUs (AMD EPYC).", "RPBE single point on a slab in our DFT code, with a search for lower electronic states, 2 runs (64 to 77 atoms): 19 to 119 s each on 16 vCPUs (AMD EPYC, Intel Xeon).", "searches for saddles and their ends with a learned potential, and not DFT (77 atoms): 5 s on one shared H100.", "rev-vdW-DF2 force constants of an adsorbate by finite differences in our DFT code, 3 runs (77 atoms): 239 to 335 s each on 16 vCPUs (AMD EPYC)."]}